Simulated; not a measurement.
{"formula": "Cu9Ga2Al", "space_group": "P4/mmm", "property": "Bader charges", "method": {"name": "r²SCAN, with Bader's analysis of the density", "program": "our DFT code", "known_error": "In our tests on over 100 crystals, our DFT code's and VASP's mean charges of an element differed by 0.01 e in the median, and by about 0.3 e at most, in perchlorates, where our DFT code's match a calculation with all the electrons."}, "notes": ["Sites are numbered by element in the order of the structure's list, and are given only where an element's atoms differ by 0.05 e or more.", "A Bader charge is not an oxidation state: in a salt it's usually smaller, and in an alloy it also counts how the atoms share the space.", "Our own script averages the atoms' charges, and gives any maximum of the density on a bond between two like atoms of a non-metal or metalloid to those atoms.", "Electrons between the atoms, as in an electride, count as an atom's unless the density has a maximum there."], "structure": {"cell": {"a": 3.655, "c": 10.882}, "sites": [["Cu", "1a", 0, 0, 0], ["Cu", "2e", 0, 0.5, 0.5], ["Cu", "2g", 0, 0, 0.3335], ["Cu", "4i", 0, 0.5, 0.166], ["Ga", "2h", 0.5, 0.5, 0.3329], ["Al", "1c", 0.5, 0.5, 0]], "relaxed_in": "r²SCAN", "starting_structure": "a calculated one from the Alexandria database"}, "values": {"mean_charges_e": {"Cu": -0.23, "Ga": 0.24, "Al": 1.63}, "charges_of_unlike_sites_e": {"Cu1": -0.5, "Cu2": -0.08, "Cu3": -0.08, "Cu4": -0.32}, "mean_basin_volumes_Å3": {"Cu": 12.5, "Ga": 12.8, "Al": 7.2}}, "ground_state": {"method": "r²SCAN", "program": "our DFT code", "energy_above_hull_meV_per_atom": 9, "magnetic_order": "none"}, "run_times": {"this_property": ["Our DFT code, r²SCAN single point with Bader charges (12 atoms, 588 k-points): 43 s on 4 vCPUs (AMD EPYC)."]}}